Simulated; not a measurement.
{"formula": "Ba4Zr3TiO12", "space_group": "I4mm", "property": "pair of antisites", "of": {"defect": "Ti and Zr on each other's sites", "charge": 0}, "method": {"name": "r²SCAN supercell, relaxed in a fixed cell", "program": "dft", "known_error": "It wasn't checked against measurement; in seven tests a larger cell changed it by up to 0.34 eV, and may change it by more where the two atoms aren't neighbours or leave their sites."}, "notes": ["Two nearby atoms of unlike elements, from among Ba, Ti and Zr, were exchanged in a supercell of 80 atoms that repeats every 11.7 Å, and all atoms were relaxed in the fixed cell.", "Only the neutral defect was calculated, though in a crystal with a gap a charged one may cost less.", "An element's sites are numbered in the order in which the structure lists them.", "The remaining notes are on the crystal's structure and ground state.", "In a wide-gap oxide of Ti, V, Nb, Ta, Mo or W, the gap in r²SCAN is typically 0 to 15% below the measured edge of absorption, by our tests."], "values": {"energy_to_exchange_two_nearby_atoms_eV": -0.21}, "structure": {"cell": {"a": 8.302, "c": 8.323}, "sites": [["Ba", "8c", 0.2495, 0.2495, 0], ["Zr", "2a", 0, 0, 0.2465], ["Zr", "4b", 0, 0.5, 0.2521], ["Ti", "2a", 0, 0, 0.7446], ["O", "2a", 0, 0, -0.0012], ["O", "2a", 0, 0, 0.5141], ["O", "4b", 0, 0.5, 0.0032], ["O", "8d", 0.2421, 0, 0.7533], ["O", "8d", 0.25, 0, 0.2558]], "relaxed_in": "r²SCAN", "starting_structure": "an ordered model of a disordered alloy, made by putting other elements into a structure from the Materials Project or the Crystallography Open Database and relaxing it with the learned potential PET-OMat"}, "ground_state": {"method": "r²SCAN", "program": "dft", "energy_above_hull_meV_per_atom": 10, "magnetic_order": "none"}, "notes_on_the_results": {"notes": ["The cheapest pair is Ti–Zr1 (4.15 Å), whose exchange takes −0.21 eV. Since that is below zero, the crystal is lower with some atoms exchanged than in this order.", "The mean distance to the atoms that were nearest to each site goes from 2.01 to 2.10 Å with Zr on Ti's site (6 O) and from 2.10 to 2.00 Å with Ti on Zr1's site (6 O, which end at 1.87 to 2.11 Å).", "The crystal's gap in r²SCAN is 3.10 eV, and the swap leaves no level deep in it, and no free electrons or holes.", "A learned potential (PET-OMat) gave DFT its first guesses, and found no other low minimum by pushing the atoms around this pair, leaving aside any in which it goes back. Also relaxed: Ti–Zr1 (4.18 Å), 0.02 eV higher; Ti–Zr2 (4.15 Å), 0.04 eV higher. Further pairs were relaxed only with that potential, which puts Ba–Zr2 (3.61 Å), Ba–Zr1 (3.58 Å), Ba–Zr1 (3.62 Å) and 2 more higher, though it can misrank them, but can't rule out Ba–Ti (3.58 Å)."]}, "run_times": {"this_property": ["The learned potential PET-OMat, relaxations of a supercell with an antisite pair (80 atoms, 9 defect positions): 78 s on 16 vCPUs (AMD EPYC).", "r²SCAN relaxation in a fixed cell, 4 runs (80 atoms, 2×2×2 k-mesh): from 24 s (5 steps) to 43 s (6 steps) on 16 vCPUs (AMD EPYC), summing to 1.9 min.", "r²SCAN single point, 9 runs (80 atoms): from 25 s to 49 s (both of those: 2×2×2 k-mesh, spin-polarised) on 16 vCPUs (AMD EPYC), summing to 5.2 min.", "r²SCAN single point, 2 runs (20 atoms): 13 s (32 k-points) and 23 s (4×4×4 k-mesh) on 4 vCPUs (AMD EPYC).", "Together these used 2.3 vCPU-hours.", "Its runs, timed or not, include those on the perfect crystal."]}}